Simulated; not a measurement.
{"formula": "LaPd9Sn2", "space_group": "P4/mmm", "property": "plasma frequency and Fermi velocity", "method": {"name": "r²SCAN", "program": "The DFT code and BoltzTraP2 26.3.1", "known_error": "In our tests on 28 metals, its plasma frequencies missed the measured ones by 13% in the median and were mostly too high, most of all in the magnets Fe and FeSn, at 1.7 and 2.6 times the measured."}, "notes": ["BoltzTraP2 interpolated the bands from 676 irreducible k-points. The sums over the Fermi surface are at 300 K, without spin–orbit coupling. The plasma frequency is Drude's, unscreened. All electrons are taken to have one mean free path λ, which isn't calculated. Correlations that make electrons heavier are left out."], "structure": {"cell": {"a": 4.097, "c": 12.068}, "sites": [["La", "1a", 0, 0, 0], ["Pd", "1c", 0.5, 0.5, 0], ["Pd", "2e", 0, 0.5, 0.5], ["Pd", "2h", 0.5, 0.5, 0.3401], ["Pd", "4i", 0, 0.5, 0.1805], ["Sn", "2g", 0, 0, 0.339]], "relaxed_in": "r²SCAN", "starting_structure": "a calculated one from the Alexandria database"}, "values": {"plasma_frequency_eV": 2.8, "rms_fermi_velocity_1e5_m_per_s": 5.15, "resistivity_times_mean_free_path_1e-16_ohm_m2": 33.5, "lowest_plasma_frequency_eV": 2.34, "highest_plasma_frequency_eV": 3.0, "resistivity_times_mean_free_path_along_best_axis_1e-16_ohm_m2": 30.0, "resistivity_times_mean_free_path_along_worst_axis_1e-16_ohm_m2": 43.7}, "ground_state": {"method": "r²SCAN", "program": "dft", "energy_above_hull_meV_per_atom": 20, "magnetic_order": "none"}, "notes_on_the_results": {"notes": ["The plasma frequency is 3.00 eV in the ab plane and 2.34 along c, with a root mean square of 2.80. On their own k-mesh, these sums have 0.19 states per eV and atom at the Fermi level.", "The resistivity times λ is 30.0 × 10⁻¹⁶ Ω m² in the ab plane and 43.7 along c, with a harmonic mean of 33.5."]}, "run_times": {"this_property": ["r²SCAN single point with band energies (12 atoms, 256 k-points, bands at 50 k-points): 28 s on 4 vCPUs (AMD EPYC).", "r²SCAN single point with band energies, 6 runs (12 atoms, 256 k-points): from 8 s (bands at 112 k-points) to 27 s (bands at 320 k-points) on 16 vCPUs (AMD EPYC), summing to 2.0 min.", "BoltzTraP2, band interpolation and Boltzmann transport, 4 runs (12 atoms, 9 bands): from 3 s (50 irreducible k-points) to 7 s (676 irreducible k-points) on 4 vCPUs (AMD EPYC), summing to 17 s.", "Together these used 35 vCPU-minutes."]}}